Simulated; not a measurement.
{"formula": "Sc3IrO", "space_group": "Pm-3m", "property": "Bader charges", "method": {"name": "r²SCAN, with Bader's analysis of the density", "program": "our DFT code", "known_error": "In our tests on over 100 crystals, our DFT code's and VASP's mean charges of an element differed by 0.01 e in the median, and by about 0.3 e at most, in perchlorates, where our DFT code's match a calculation with all the electrons."}, "notes": ["A Bader charge is not an oxidation state: in a salt it's usually smaller, and in an alloy it also counts how the atoms share the space.", "Our own script averages the atoms' charges, and gives any maximum of the density on a bond between two like atoms of a non-metal or metalloid to those atoms.", "Electrons between the atoms, as in an electride, count as an atom's unless the density has a maximum there.", "The values leave out spin–orbit coupling."], "caution": "The crystal's structure or ground state is in some doubt; see the notes after the results.", "values": {"mean_charges_e": {"Sc": 1.52, "Ir": -3.04, "O": -1.53}, "mean_basin_volumes_Å3": {"Sc": 10.8, "Ir": 35.7, "O": 10.9}}, "structure": {"cell": {"a": 4.291}, "sites": [["Sc", "3c", 0, 0.5, 0.5], ["Ir", "1a", 0, 0, 0], ["O", "1b", 0.5, 0.5, 0.5]], "relaxed_in": "r²SCAN", "starting_structure": "a calculated one from the Alexandria database"}, "ground_state": {"method": "r²SCAN", "program": "our DFT code", "energy_above_hull_meV_per_atom": 116, "magnetic_order": "none"}, "notes_on_the_results": {"notes": ["The remaining notes are on the crystal's structure and ground state.", "Another structure of this formula, one built by analogy with a form of Sc₃AuO, in space group R-3c, lies 98 meV per atom below the crystal."]}, "run_times": {"this_property": ["Our DFT code, r²SCAN single point with Bader charges (5 atoms, 1,024 k-points): 7 s on 4 vCPUs (AMD EPYC)."]}}